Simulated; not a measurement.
{"title": "an adsorbed TiBr taking Br from the terrace, and leaving as TiBr₂, on Ti(0001) with 1 Br on the cell's terrace", "sort": "a metal adatom's uptake of a ligand, and its desorption", "process": "chemical etching, by neutral molecules or atoms in a vacuum, with no ions, light or solvent", "equation": "*TiBr + *Br → TiBr₂(g)", "notation": "A star marks an atom or group that is bound to the metal, and (g) one molecule in the gas. The adatom is written with every ligand that touches it, whether or not that also touches the terrace.", "surface": "Ti(0001), with one Ti adatom as *TiBr, and 1 further Br on the terrace in each cell (0.8 per nm²). A learned potential relaxed 240 arrangements, and DFT 3 of the lowest that have just those ligands on the adatom, a further Br near it and a whole terrace. The lowest that kept those ligands and the terrace in DFT is used, and another form may be lower.", "series": [{"series": "A metal's adatom takes a ligand from the terrace and desorbs (the element that it takes: Br; the atoms of that element that it already has: 1; its other ligands, which are O atoms: 0; the atoms of that element on the cell's terrace: 1)", "what_changes": "the metal and its face", "here": "Ti on Ti(0001)"}, {"series": "A metal's adatom takes a ligand from the terrace and desorbs (the metal and its face: Ti on Ti(0001); the atoms of that element that it already has: 1; its other ligands, which are O atoms: 0; the atoms of that element on the cell's terrace: 1)", "what_changes": "the element that it takes", "here": "Br"}, {"series": "A metal's adatom takes a ligand from the terrace and desorbs (the metal and its face: Ti on Ti(0001); the element that it takes: Br; its other ligands, which are O atoms: 0; the atoms of that element on the cell's terrace: 1)", "what_changes": "the atoms of that element that it already has", "here": 1}, {"series": "A metal's adatom takes a ligand from the terrace and desorbs (the metal and its face: Ti on Ti(0001); the element that it takes: Br; the atoms of that element that it already has: 1; its other ligands, which are O atoms: 0)", "what_changes": "the atoms of that element on the cell's terrace", "here": 1}], "method": {"slab": "The slab was cut from the bulk crystal, with 4 atomic layers. The lowest 2 are held at the bulk's places. For this record DFT relaxed all but the 32 held atoms of the slab's 67 (Ti₆₅Br₂), in a periodic cell of 11.71 by 11.71 Å at 120° (1.19 nm²) that is 22.5 Å high.", "dft": "Plane-wave PAW DFT, with a cutoff of 510 eV (around which the plane waves fade out), a 3×3 mesh of k-points centred on Γ, Gaussian smearing of 0.2 eV and a dipole correction. Each gas is one molecule in a box, at the same cutoff. Structures were converged on r²SCAN+rVV10's own forces, to 0.03 eV/Å unless a doubt says otherwise, by our optimiser, in which a learned potential only chooses the next point. Each energy is then a single point with a search for lower electronic states, magnetic ones included. That search keeps the metal's magnetic order.", "search": "Paths were searched with the potential PET-MAD (PET-MAD-S 1.6, learned from r²SCAN without spin), with D3(BJ) added. From 2 choices of reacting atoms it relaxed 95 poses with the bonds half made, tried to climb from 2 of them to saddles, and drove the bonds from 10 other starts, and found 12 paths, repeats included. The choices were of these sorts: with Br pulled along the terrace; with Br pulled off the terrace. 4 of the lowest paths were then tried in DFT. The record gives the lowest, preferring those without side reactions. Each saddle has a negative curvature in DFT, and was followed down on both sides. A lower path, or another reaction altogether, may exist. Beside those counts, a second search from 22 new starts, with another learned potential, offered DFT one further path. The path that is given came from it.", "zero_point_terms": "They are harmonic, from the vibrations of 9 atoms at and around the reacting bonds, with all the others held.", "warnings": "The optimiser's points go through the program's interface for dynamics, which can warn of a trajectory's energy whenever the search jumps to an unrelated structure. A real change of electronic state at a given structure shows against its single point, and is then listed as a doubt."}, "known_errors": ["This sort of step hasn't been checked against measurements. In a related check of 14 measured bonds of H, O, Cl and I atoms to metals, r²SCAN+rVV10 overbound by a mean 12% (28% in the four with a halogen), where RPBE erred by 5%.", "In 25 such steps whose site and path were searched again, from other seeds and harder, the barrier moved by a mean 0.09 eV (16%). It fell by 0.1 to 0.2 eV in four, and rose by 0.1 to 0.5 eV in six. ", "Energies are electronic ones, extrapolated to no smearing, with no zero-point, thermal or entropy terms and no spin–orbit coupling. They hold for this slab and coverage, and the slab's size wasn't varied for this case.", "The adatom stands for one that a step edge, an ion or earlier etching has supplied, and the cost of making it isn't included. Real metals often etch through a thicker reacted layer, or as dimers and trimers, which weren't calculated."], "doubts": ["The leaving molecule has an open shell, for which semilocal DFT without spin–orbit coupling is less sure. That bears only on the energies to the gas.", "Some of these results are doubtful; see the notes after them."], "reacting_bonds": {"mechanism_searched": "The adatom binds one more Br, which may also stay bound to the terrace. The path ends at the adsorbed TiBr₂, if that has a minimum, and the desorption is then given only as an energy.", "bonds_to_form": ["Ti65–Br67"], "bonds_free_to_break_or_stay": ["Ti54–Br67", "Ti58–Br67", "Ti53–Br67"]}, "outcome": "One saddle was found on the path. The step's largest rise is from the path's end to the products apart. Another ligand's bond also changes on the way, so the path isn't that of this uptake alone. The barrier counts from before a move of 1.6 Å to the path's start, whose own saddle wasn't located. At the path's end the new ligand is on 3 terrace atoms.", "values": [{"quantity": "barrier, on a path with further reactions", "definition": "The energy of the saddle less that of the surface before the step. The path itself starts 0.04 eV above the latter, and no barrier between those two was calculated.", "eV": {"r²SCAN+rVV10": 0.06, "rev-vdW-DF2": 0.18, "RPBE": 0.11}, "agreement": "The slab's 2 methods with dispersion span 0.12 eV.", "zero_point_term_to_add_eV": {"r²SCAN+rVV10": -0.01}}, {"quantity": "reverse barrier, with further reactions", "definition": "The energy of the saddle less that of the path's end. It isn't that of the equation as written, since other bonds have changed too (in the path's end, Ti65–Br66 parted).", "eV": {"r²SCAN+rVV10": 0.06, "rev-vdW-DF2": 0.11, "RPBE": 0.09}, "agreement": "The slab's 2 methods with dispersion span 0.05 eV.", "zero_point_term_to_add_eV": {"r²SCAN+rVV10": -0.01}}, {"quantity": "largest rise, with further reactions", "definition": "Each method's own largest rise from one state to a later one, between the reactants and the products, among the states that it calculated. In r²SCAN+rVV10 it's from the path's end to the products apart. It isn't that of the equation as written, since other bonds have changed too (in the path's end, Ti65–Br66 parted).", "eV": {"r²SCAN+rVV10": 4.78, "rev-vdW-DF2": 5.04, "RPBE": 3.7}, "agreement": "The slab's 2 methods with dispersion span 0.26 eV, or 5% of r²SCAN+rVV10's value.", "zero_point_term_to_add_eV": {"r²SCAN+rVV10": -0.04}}, {"quantity": "reaction energy", "definition": "The energy of the products apart less that of the surface before the step. It's negative where the step releases energy. The surface after was relaxed from this path's end, and may not be in its lowest form.", "eV": {"r²SCAN+rVV10": 4.78, "rev-vdW-DF2": 5.04, "RPBE": 3.7}, "agreement": "The slab's 2 methods with dispersion agree on the sign, and span 0.26 eV, or 5% of r²SCAN+rVV10's value. RPBE, without dispersion, has the same sign as r²SCAN+rVV10.", "zero_point_term_to_add_eV": {"r²SCAN+rVV10": -0.04}}, {"quantity": "reaction energy before anything leaves, with further reactions", "definition": "The energy of the path's end less that of the surface before the step. The path's end may not be the adsorbed product's lowest form. It isn't that of the equation as written, since other bonds have changed too (in the path's end, Ti65–Br66 parted).", "eV": {"r²SCAN+rVV10": 0.0, "rev-vdW-DF2": 0.07, "RPBE": 0.02}, "agreement": "The slab's 2 methods with dispersion span 0.07 eV.", "zero_point_term_to_add_eV": {"r²SCAN+rVV10": 0.0}}, {"quantity": "desorption energy of what leaves, with further reactions", "definition": "The energy of the products apart less that of the path's end. It includes the surface's relaxation afterwards, and no barrier to it was searched for. The path's end may not be the adsorbed product's lowest form. It isn't that of the equation as written, since other bonds have changed too (in the path's end, Ti65–Br66 parted).", "eV": {"r²SCAN+rVV10": 4.78, "rev-vdW-DF2": 4.97, "RPBE": 3.68}, "agreement": "The slab's 2 methods with dispersion agree on the sign, and span 0.19 eV, or 4% of r²SCAN+rVV10's value. RPBE, without dispersion, has the same sign as r²SCAN+rVV10.", "zero_point_term_to_add_eV": {"r²SCAN+rVV10": -0.04}}, {"quantity": "reaction energy to the lowest adsorbed product found", "definition": "The energy of the lowest adsorbed product of a separate search, to which no path was calculated, less that of the surface before the step. In it the adatom is on 3 terrace atoms, and has Br at 2.58 Å (on 2 terrace atoms) and Br at 2.59 Å (on 2 terrace atoms).", "eV": {"r²SCAN+rVV10": 0.07, "rev-vdW-DF2": -0.02, "RPBE": -0.05}}, {"quantity": "desorption energy from the lowest adsorbed product found", "definition": "The energy of the products apart less that of this adsorbed product. No barrier to it was searched for.", "eV": {"r²SCAN+rVV10": 4.71, "rev-vdW-DF2": 5.06, "RPBE": 3.76}, "agreement": "The slab's 2 methods with dispersion agree on the sign, and span 0.35 eV, or 7% of r²SCAN+rVV10's value. RPBE, without dispersion, has the same sign as r²SCAN+rVV10."}], "notes": ["rev-vdW-DF2's values are less sure, since the program warned of the surface before the step, the saddle, the path's end and the surface after the step (unconfirmed state).", "In rev-vdW-DF2 the atoms' moments differ much from r²SCAN+rVV10's in the surface before the step, the saddle, the path's end and the surface after the step.", "In RPBE the atoms' moments differ much from r²SCAN+rVV10's in the surface before the step, the saddle, the path's end and the surface after the step."], "states": {"about": "All of these are r²SCAN+rVV10's, unless a key names another method. An atom's number is its place in the cell, and a bonded neighbour is any atom within about 1.3 times the sum of the covalent radii, which at a saddle can be a mere contact. Energies count from the surface before the step, with any arriving gas far away. An imaginary wavenumber is from DFT's curvature along a direction that the optimiser's model gave, so its size is a lower limit. Bader's charges are left out where their basins were doubtful, and on a slab with covalent bonds between like atoms, where their signs can mislead. Löwdin's are on another scale, and are too positive by the electrons that their orbitals miss, as their mean shows. Atoms' moments are Hirshfeld's. Where a molecule has no bound empty level, its LUMO is a state of its box. A d band's centre is taken from 10 eV below the Fermi level to 5 eV above. The dipole is the whole cell's, and is positive where its positive end is on top.", "in_order": [{"state": "the surface before the step", "is": "a minimum", "energy_eV": 0.0, "lengths_Å": {"Ti65–Br67": 4.82, "Ti54–Br67": 2.68, "Ti58–Br67": 2.66, "Ti53–Br67": 2.65}, "bonded_neighbours_Å": {"Ti53": "Br67 2.65, 9 Ti at 2.78 to 3.06", "Ti54": "Br67 2.68, 9 Ti at 2.78 to 3.06", "Ti58": "Br67 2.66, 9 Ti at 2.78 to 3.06", "Ti65": "Ti55 2.32, Ti51 3.11, Ti56 3.12, Ti60 3.38, Ti50 3.41, Br66 2.83", "Br67": "Ti53 2.65, Ti58 2.66, Ti54 2.68"}, "loewdin_charges_e": {"Ti53": 0.28, "Ti54": 0.29, "Ti58": 0.26, "Ti65": 0.3, "Br67": -0.3, "mean of all atoms": 0.17}, "moments_muB": {"cell": 7.45, "Ti53": -1.12, "Ti54": -1.06, "Ti58": -1.19, "Ti65": 1.53, "Br67": -0.15}, "work_function_eV": 3.68, "d_band_centres_from_the_fermi_level_eV": {"Ti53": 0.91, "Ti54": 1.0, "Ti58": 0.94, "Ti65": 1.23}, "cell's_moment_by_method_muB": {"r²SCAN+rVV10": 7.5, "rev-vdW-DF2": 12.6, "RPBE": 7.4}, "dipole_e_Å": 0.27}, {"state": "the path's start", "is": "a minimum", "energy_eV": 0.04, "lengths_Å": {"Ti65–Br67": 3.8, "Ti54–Br67": 2.69, "Ti58–Br67": 2.68, "Ti53–Br67": 3.99}, "other_bonds_since_the_reactants": "Ti59–Br67 formed"}, {"state": "the saddle", "is": "a saddle", "energy_eV": 0.06, "lengths_Å": {"Ti65–Br67": 3.43, "Ti54–Br67": 2.69, "Ti58–Br67": 2.73, "Ti53–Br67": 4.04}, "angles_deg": {"Ti54–Br67–Ti65": 64, "Ti58–Br67–Ti65": 123, "Ti53–Br67–Ti65": 111}, "imaginary_wavenumber_per_cm": 53, "bonded_neighbours_Å": {"Ti53": "9 Ti at 2.72 to 3.05", "Ti54": "Br67 2.69, 10 Ti at 2.77 to 3.31", "Ti58": "Br67 2.73, 9 Ti at 2.79 to 3.02", "Ti65": "Ti55 2.29, Ti51 3.27, Ti56 3.29, Ti54 3.31, Ti50 3.33, Ti59 3.34, Ti60 3.38", "Br67": "Ti54 2.69, Ti59 2.69, Ti58 2.73"}, "loewdin_charges_e": {"Ti53": 0.19, "Ti54": 0.29, "Ti58": 0.27, "Ti65": 0.31, "Br67": -0.32, "mean of all atoms": 0.17}, "moments_muB": {"cell": 6.89, "Ti53": -1.43, "Ti54": -0.99, "Ti58": -1.25, "Ti65": 1.54, "Br67": -0.12}, "work_function_eV": 3.73, "dipole_e_Å": 0.24, "other_bonds_since_the_reactants": "Ti59–Br67 formed"}, {"state": "the path's end", "is": "a minimum", "energy_eV": 0.0, "lengths_Å": {"Ti65–Br67": 2.76, "Ti54–Br67": 2.71, "Ti58–Br67": 2.88, "Ti53–Br67": 4.16}, "bonded_neighbours_Å": {"Ti53": "9 Ti at 2.72 to 3.04", "Ti54": "Br67 2.71, 10 Ti at 2.76 to 3.07", "Ti58": "9 Ti at 2.80 to 2.99, Br67 2.88", "Ti65": "Ti55 2.31, Ti59 3.07, Ti54 3.07, Ti60 3.37, Ti50 3.37, Br67 2.76", "Br67": "Ti54 2.71, Ti59 2.71, Ti65 2.76, Ti58 2.88"}, "loewdin_charges_e": {"Ti53": 0.19, "Ti54": 0.26, "Ti58": 0.27, "Ti65": 0.32, "Br67": -0.3, "mean of all atoms": 0.17}, "moments_muB": {"cell": 6.98, "Ti53": -1.4, "Ti54": -0.81, "Ti58": -1.28, "Ti65": 1.47, "Br67": -0.08}, "work_function_eV": 3.72, "dipole_e_Å": 0.25, "other_bonds_since_the_reactants": "Ti59–Br67 formed, and Ti65–Br66 parted"}, {"state": "the surface after the step", "is": "a minimum", "bonded_neighbours_Å": {"Ti53": "9 Ti at 2.77 to 2.93", "Ti54": "9 Ti at 2.77 to 2.93", "Ti58": "9 Ti at 2.77 to 2.93"}, "loewdin_charges_e": {"Ti53": 0.2, "Ti54": 0.2, "Ti58": 0.2, "mean of all atoms": 0.18}, "moments_muB": {"cell": 0.58, "Ti53": -1.5, "Ti54": -1.5, "Ti58": -1.5}, "work_function_eV": 4.06, "cell's_moment_by_method_muB": {"r²SCAN+rVV10": 0.6, "rev-vdW-DF2": 13.9, "RPBE": 1.9}, "dipole_e_Å": 0.01}, {"state": "the leaving gas", "is": "a molecule of TiBr₂", "lengths_Å": {"Ti65–Br67": 2.38}, "bonded_neighbours_Å": {"Ti65": "Br66 2.38, Br67 2.38", "Br67": "Ti65 2.38"}, "bader_charges_e": {"Ti65": 1.31, "Br67": -0.65}, "loewdin_charges_e": {"Ti65": 0.92, "Br67": -0.41, "mean of all atoms": 0.03}, "moments_muB": {"molecule": 2.0, "Ti65": 2.02}, "homo_lumo_gap_eV": {"r²SCAN+rVV10": 1.46}}]}, "structures": {"about": "Positions in Å of the reacting groups and the atoms that hold them, with the vacuum along +z. The minima and saddles are r²SCAN+rVV10's. The slab is periodic in its plane, so two bonded atoms may be printed a cell apart.", "the path's start": "Ti50 0.03 3.47 13.01; Ti51 -1.39 5.88 13.04; Ti52 -2.92 8.45 13.08; Ti53 -1.45 11.01 12.93; Ti54 2.82 3.47 13.13; Ti55 1.45 5.92 12.53; Ti56 0.07 8.41 13.04; Ti58 5.85 3.38 13.01; Ti59 4.25 5.97 13.13; Ti60 2.87 8.38 13.01; Ti65 1.17 6.09 14.82; Br66 -1.27 7.50 15.18; Br67 4.45 4.19 15.14", "the saddle": "Ti50 0.04 3.47 13.00; Ti51 -1.37 5.88 13.07; Ti52 -2.93 8.45 13.07; Ti53 -1.45 11.01 12.93; Ti54 2.81 3.47 13.09; Ti55 1.47 5.91 12.51; Ti56 0.08 8.39 13.07; Ti58 5.84 3.39 13.03; Ti59 4.26 5.97 13.10; Ti60 2.87 8.37 13.00; Ti65 1.39 5.93 14.80; Br66 -1.38 7.56 15.15; Br67 4.35 4.24 15.15", "the path's end": "Ti50 0.06 3.48 13.01; Ti51 -1.38 5.88 13.12; Ti52 -2.95 8.46 13.03; Ti53 -1.46 11.02 12.94; Ti54 2.83 3.44 13.04; Ti55 1.49 5.90 12.54; Ti56 0.07 8.40 13.12; Ti58 5.82 3.40 13.04; Ti59 4.29 5.97 13.04; Ti60 2.87 8.35 13.01; Ti65 1.80 5.72 14.82; Br66 -1.54 7.65 15.12; Br67 4.17 4.35 15.20"}, "notes_on_the_results": {"doubts": ["This slab's lowest state is magnetic in r²SCAN+rVV10, and more weakly so in RPBE, which wasn't checked against a measurement.", "By the path's end, Ti65–Br66 parted too. The equation doesn't show that, and the energies include it.", "Another proposed path, which might be lower, came to nothing in DFT. It reacted in another way first."]}, "run_times": ["search for an adatom's site with the learned potential PET-MAD and D3(BJ), 2 runs (67 atoms): 443 to 467 s each on 16 vCPUs (AMD EPYC).", "r²SCAN+rVV10 relaxation, with the learned potential PET-MAD choosing the steps, 8 runs (64 to 67 atoms): 356 to 2,119 s each on 32 vCPUs (AMD EPYC, Intel Xeon).", "r²SCAN+rVV10 single point, with a search for lower electronic states, 11 runs (64 to 67 atoms): 279 to 779 s each on 32 vCPUs (AMD EPYC, AMD EPYC 9755, Intel Xeon).", "r²SCAN+rVV10 relaxations of a molecule in the DFT code, from several shapes and spins (3 atoms): 646 s on 8 vCPUs (Intel Xeon).", "search for the step's paths with the learned potential PET-MAD and D3(BJ) (67 atoms): 486 s on 16 vCPUs (Intel Xeon).", "starts for a second search with the learned potential PET-MAD and D3(BJ) (67 atoms): 168 s on 8 vCPUs (AMD EPYC).", "searches for saddles and their ends with a learned potential, and not DFT (67 atoms): 9 s on one shared H100.", "single points on a second search's paths with the learned potential PET-MAD and D3(BJ) (67 atoms): 20 s on 4 vCPUs (Intel Xeon).", "r²SCAN+rVV10 search for saddles and their ends in the DFT code, with the learned potential PET-MAD choosing the steps (67 atoms): 13,788 s on 32 vCPUs (Intel Xeon).", "r²SCAN+rVV10 relaxation of a molecule in the DFT code, with the learned potential PET-MAD choosing the steps, 2 runs (3 atoms): 43 to 436 s each on 8 vCPUs (AMD EPYC, Intel Xeon).", "r²SCAN+rVV10 single point of a molecule in the DFT code, with a search for lower electronic states, 2 runs (3 atoms): 28 to 39 s each on 8 vCPUs (AMD EPYC, AMD EPYC 9755).", "rev-vdW-DF2 single point of a molecule in the DFT code, with a search for lower electronic states (3 atoms): 24 s on 8 vCPUs (AMD EPYC 9755).", "RPBE single point of a molecule in the DFT code, with a search for lower electronic states (3 atoms): 51 s on 8 vCPUs (Intel Xeon).", "rev-vdW-DF2 single point, with a search for lower electronic states, 2 runs (67 atoms): 890 to 1,235 s each on 32 vCPUs (AMD EPYC 9755, Intel Xeon).", "RPBE single point, with a search for lower electronic states, 2 runs (67 atoms): 386 to 417 s each on 32 vCPUs (Intel Xeon).", "rev-vdW-DF2 single points on 3 structures in the DFT code, with a search for lower electronic states (67 atoms): 2,922 s on 32 vCPUs (Intel Xeon).", "RPBE single points on 3 structures in the DFT code, with a search for lower electronic states (67 atoms): 817 s on 32 vCPUs (AMD EPYC).", "r²SCAN+rVV10 force constants by finite differences in the DFT code, 4 runs (64 to 67 atoms): 1,130 to 3,833 s each on 32 vCPUs (AMD EPYC, Intel Xeon).", "r²SCAN+rVV10 force constants by finite differences in the DFT code (3 atoms): 332 s on 8 vCPUs (Intel Xeon)."]}